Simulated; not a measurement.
{"formula": "Ba3Fe2InO8", "space_group": "P-3m1", "property": "magnetic ground state among collinear orders", "method": {"name": "r²SCAN+U (U = 2.5 eV on Fe)", "program": "dft", "known_error": "On oxides and halides with a U in our tests, it told rightly whether a magnet has a net moment or is an antiferromagnet in 158 of 184, missed measured ordered moments by 0.3 μB on average, and gave an order to 10 of 11 that really have none. Its competing phases and elements may have used any of our builds. Put on one zero, their energies agreed within 0.13 meV per atom in nine of ten, but about one magnetic run in fifty ended in another state."}, "notes": ["The moments are spins alone, and a site's is that within a sphere whose radius is about 0.4 of its atom's shortest bond.", "A label such as O1 counts that element's sites, in the structure's order.", "In our tests on oxides, the gap in r²SCAN with a U missed measured ones by 0.5 eV on average, and was about as often too wide as too narrow."], "caution": "Some of these results are doubtful; see the notes after them.", "values": {"magnetic_order": "antiferromagnetic", "kind_of_order_is_decided_in_this_method": true, "net_moment_μB_per_formula_unit": 0.0, "site_moments_μB": {"Fe": [3.43, -3.43], "O1": [0.12, -0.12], "O2": [0.11, -0.11, 0.07, -0.07]}, "list_of_orders": [{"order": "the ground state's order (spins opposed in 2/3 of the Fe–Fe pairs at 4.69 Å and 2/3 at 5.42 Å)", "energy_meV_per_magnetic_atom": -8.7}, {"order": "spins opposed in 1/3 of the Fe–Fe pairs at 4.69 Å and 2/3 at 5.42 Å", "energy_meV_per_magnetic_atom": -7.6}, {"order": "parallel spins", "energy_meV_per_magnetic_atom": 0}, {"order": "spins opposed in all of the Fe–Fe pairs at 4.69 Å and none at 5.42 Å", "energy_meV_per_magnetic_atom": 0.7}]}, "structure": {"cell": {"a": 5.861, "c": 7.47}, "sites": [["Ba", "1a", 0, 0, 0], ["Ba", "2d", "1/3", "2/3", 0.3448], ["Fe", "2d", "1/3", "2/3", 0.7815], ["In", "1b", 0, 0, 0.5], ["O", "2d", "1/3", "2/3", 0.0176], ["O", "6i", 0.1666, 0.8334, 0.6782]], "relaxed_in": "r²SCAN+U (U = 2.5 eV on Fe)", "starting_structure": "a calculated one from the Alexandria database"}, "ground_state": {"method": "r²SCAN+U", "program": "dft", "energy_above_hull_meV_per_atom": 74}, "notes_on_the_results": {"notes": ["By their coarse meshes of k-points, the list's energies can be several meV off.", "Spins are opposed in 2/3 of the Fe–Fe pairs at 4.70 Å and in 2/3 at 5.40 Å. The spins form alternating (110) layers, 2.9 Å apart.", "This is the lowest state found from 13 collinear starts. The list's distances and energies, per Fe, are from rougher runs with fewer k-points, on the structure to which parallel spins first relaxed. With the two compared states relaxed and with the full k-points, this state lies 17.2 meV per Fe below parallel spins. The list leaves out further states, from +31 up.", "Parallel spins gain 5.1 meV per Fe on leaving the crystal's symmetry, under which the electrons share a degenerate level's orbitals equally. That comes from filling some of those orbitals rather than others, together with the distortion, and mostly from the filling if the atoms hardly move. The comparison of the orders allows for it.", "In its magnetic order, a distortion strains the crystal by up to 1.1% and shifts atoms by up to 0.07 Å, which is averaged out in the structure that is given.", "The electrons with a U may settle in several states, and this is the lowest that a search found in this cell."]}}